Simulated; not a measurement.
{"formula": "Nb3Os", "space_group": "Pm-3n", "property": "orbital make-up of the electronic states", "method": {"name": "r²SCAN, with Löwdin's projections of the states", "program": "our DFT code", "known_error": "In our tests on 61 crystals, our DFT code and VASP agreed within 0.05 eV on a centre and 1 point on a share nine times in ten, but another choice of orbitals often changes a share by 10 to 60% of itself, and typically moves a centre by 0.1 eV, or by 0.3 for an early metal's d and 0.7 for a metal's p."}, "notes": ["Our DFT code projects the states on free atoms' orbitals, made orthogonal by Löwdin's method, and our own script averages over energy, so counts and shares are approximate.", "A shell's centre is the mean energy of the middle 80% of its filled states, over all its element's atoms, and its marks are the means around their 10% and 90% points. Its count includes its share of the bonds, so a formally empty shell has one too.", "Energies are from the Fermi level, and states are counted down to −12 eV, or −17 for Nb 4d. A shell may have gaps between its marks, so its centre is a mean and needn't be a level. Weight in a distant band can pull a mark far out, and the centre too.", "Densities of states are of both spins, and are converged to about 5%, except beside narrow peaks and in dips. Those at the Fermi level are averaged over about 0.1 eV, so beside a steep edge they take in its tail.", "The rest of the states lies in shells that aren't named, such as most elements' outer s, or in no orbital, as between the atoms. Most metals' empty p shells aren't projected on, so their neighbours' counts and shares take in part of that weight.", "These states are calculated without spin–orbit coupling, which would split Os 5d."], "values": {"filled_shells": {"Nb 4d": {"electrons_per_atom": 4.2, "centre_eV": -2.22, "lower_mark_eV": -4.3, "upper_mark_eV": -0.6}, "Os 5d": {"electrons_per_atom": 6.8, "centre_eV": -2.76, "lower_mark_eV": -4.2, "upper_mark_eV": -1.0}}, "states_at_the_fermi_level_per_eV_per_atom": 0.65, "mean_states_per_eV_per_atom_in_ranges_from_the_fermi_level": {"−1.5 to 0 eV": 1.05, "−0.3 to 0 eV": 0.69, "0 to 0.3 eV": 0.53, "0 to 1.5 eV": 0.74}, "shares_at_the_fermi_level_percent": {"Nb 4d": 71, "Os 5d": 15, "the rest": 14}, "states_at_the_fermi_level_per_eV_per_atom_of_its_element": {"Nb 4d": 0.62, "Os 5d": 0.38}}, "structure": {"cell": {"a": 5.147}, "sites": [["Nb", "6c", 0.25, 0, 0.5], ["Os", "2a", 0, 0, 0]], "relaxed_in": "r²SCAN", "starting_structure": "a measured one from the Crystallography Open Database"}, "ground_state": {"method": "r²SCAN", "program": "our DFT code", "energy_above_hull_meV_per_atom": 0, "magnetic_order": "none"}, "notes_on_the_results": {"notes": ["Within 1.5 eV of the Fermi level the density of states, per eV and atom and averaged over about 0.1 eV, is highest (1.40) at −0.95 eV. It stays above half of that from −2.28 to −0.23 eV, which reaches beyond those 1.5 eV. Within 1.5 eV of the Fermi level it is lowest (0.43) at +0.35 eV."]}, "run_times": {"this_property": ["Our DFT code, r²SCAN single point with density of states (8 atoms, 7×7×7 k-mesh, 13×13×13 k-mesh for the density of states): 21 s on 4 vCPUs (AMD EPYC)."]}}